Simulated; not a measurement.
{"formula": "Gd2Mo2C3", "space_group": "C2/m", "property": "surface energy and work function", "of": {"face": "(0 0 1)", "termination": "Mo, with C at 0.29 Å beneath it as cut"}, "method": {"name": "r²SCAN on a slab", "program": "dft", "known_error": "In our r²SCAN tests on four faces of Fe and Ni, work functions were 0.25 to 1.0 eV too low, and Fe's mean surface energy matched measurement; other magnets' are untested."}, "notes": ["The slab was started in the crystal's magnetic order, and no other was tried at the face.", "The surface stress is rough: in our test on one face of a metal, it went from 0.8 to 1.9 N/m with the mesh and the thickness.", "The moments are sizes, for each element's outermost atoms, however deep those lie. Each is within a sphere whose radius is about 0.4 of its atom's shortest bond, so a change in that bond at the face changes the value by that alone.", "The cut breaks 20.0 Gd–Mo (3.57 Å), 10.0 Mo–C (2.15 Å), 10.0 Mo–Mo (2.86 Å) and 5.0 Gd–Gd (3.55 Å) bonds per nm², for the two new faces together.", "The slab is bare and stoichiometric. A learned potential (PET-OMat, with Tb for Gd) chose its cut and starting positions, from which r²SCAN relaxed it. A reconstruction may have been missed, and no other thickness was tried.", "The remaining notes are on the crystal's structure and ground state.", "r²SCAN can choose the wrong magnetic order in a metal."], "caution": "The crystal's structure or ground state is in some doubt; see the notes after the results.", "structure": {"cell": {"a": 11.896, "b": 3.365, "c": 5.773, "beta": 113.6}, "sites": [["Gd", "4i", 0.3917, 0, 0.1809], ["Mo", "4i", 0.1587, 0, 0.3238], ["C", "2a", 0, 0, 0], ["C", "4i", 0.2497, 0, 0.73]], "relaxed_in": "r²SCAN", "starting_structure": "a measured one from the Crystallography Open Database", "slab": {"atoms": 14, "thickness_A": 10.6, "surface_cell": {"a": 3.36, "b": 6.18, "gamma": 105.8}}}, "values": {"surface_energy_J_per_m2": 1.66, "work_function_eV": 3.86, "tensile_surface_stress_averaged_over_directions_N_per_m": 1.2, "outer_atoms_move_out_from_slab_middle_A": {"Mo": -0.13}, "moment_within_spheres_of_topmost_atoms_μB": {"Gd": 7.0}, "their_moment_within_spheres_in_the_crystal_μB": {"Gd": 6.96}}, "ground_state": {"method": "r²SCAN", "program": "dft", "energy_above_hull_meV_per_atom": 0, "magnetic_order": "antiferromagnetic"}, "notes_on_the_results": {"notes": ["The remaining notes are on the crystal's structure and ground state.", "Learned potentials relaxed some other structures of this formula and put them higher, and DFT didn't calculate them, so one may still be lower."]}, "run_times": {"this_property": ["The learned potential PET-OMat, first guess at the structure, which DFT may not use (14 atoms): 9 s on 4 vCPUs (Intel Xeon).", "The learned potential PET-OMat, screening and relaxations of candidate slabs, 4 runs: from 30 s (at most 96 atoms, 1 face) to 3.7 min (at most 96 atoms, 13 faces) on 16 vCPUs (AMD EPYC), summing to 6.5 min.", "r²SCAN relaxation in a fixed cell, 4 runs (spin-polarised, cell with vacuum, 6 steps): from 40 s (14 atoms, 66 k-points) to 2.8 min (28 atoms, 44 k-points) on 16 vCPUs, summing to 8.0 min.", "r²SCAN single point, 7 runs (spin-polarised): from 26 s (14 atoms, 153 k-points, cell with vacuum) to 7.9 min (70 atoms, 42 k-points, cell with vacuum) on 16 vCPUs, summing to 15 min.", "Together these used 7.9 vCPU-hours.", "These runs were for 4 cuts of its faces together."]}}